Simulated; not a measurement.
{"formula": "MgVCo2", "space_group": "P4/mmm", "property": "electric field gradients and quadrupole couplings", "method": {"name": "r²SCAN", "program": "dft", "known_error": "In our tests on 74 crystals, none a known magnet or with a U, 83 quadrupole couplings lay typically 10% from the measured ones, but small ones can be far off, and in four salts with nearly degenerate d orbitals Fe's Mössbauer splittings were mostly 1.6 to 3 times too large."}, "notes": ["The gradients are for atoms at rest. Vzz is the tensor's principal value of largest size. A coupling is the size of eQVzz/h, for the isotope's tabulated quadrupole moment Q (Stone, IAEA, INDC(NDS)-0833, 2021).", "The gradients are those of the magnetic state, whose order, uneven filling of the orbitals or slight distortion can give a site a gradient or an asymmetry that the structure's symmetry forbids. Where it makes a site's atoms differ, the largest is given. An NQR line leaves out the hyperfine field of that order, which would split it.", "The remaining notes are on the crystal's structure and ground state.", "r²SCAN puts the magnetic metals Cr, Fe and Co too low in energy beside many of their compounds, so one that has been made can seem unstable, most of all where that element is among its competing phases.", "r²SCAN can give a metal moments that are too large, or that the real one lacks, and can choose the wrong order."], "caution": "Some of these results are doubtful; see the notes after them.", "structure": {"cell": {"a": 2.897, "c": 6.204}, "sites": [["Mg", "1a", 0, 0, 0], ["V", "1b", 0, 0, 0.5], ["Co", "2h", 0.5, 0.5, 0.2896]], "relaxed_in": "r²SCAN", "starting_structure": "a calculated one from the Alexandria database"}, "values": {"sites": {"Mg": {"Vzz_1e21_V_per_m2": -0.68, "asymmetry": 0.0, "isotope": "25Mg", "quadrupole_coupling_size_MHz": 3.29, "highest_NQR_line_MHz": 0.987}, "V": {"Vzz_1e21_V_per_m2": 1.94, "asymmetry": 0.0, "Vzz_axis": "along c", "isotope": "51V", "quadrupole_coupling_size_MHz": 2.44, "highest_NQR_line_MHz": 0.522}, "Co": {"Vzz_1e21_V_per_m2": -2.77, "asymmetry": 0.0, "isotope": "59Co", "quadrupole_coupling_size_MHz": 28.2, "highest_NQR_line_MHz": 6.03}}}, "ground_state": {"method": "r²SCAN", "program": "dft", "energy_above_hull_meV_per_atom": 34, "magnetic_order": "antiferromagnetic"}, "notes_on_the_results": {"notes": ["By Löwdin's projections, V's d orbitals hold 4.04 electrons, and dxy + dx²−y² − (dxz + dyz)/2 − dz² is +0.03, with z along the axis of Vzz. These counts move charge from anions to cations, so they compare only between sites with like neighbours, and to about 0.03 electron. A positive imbalance makes Vzz more positive, but uneven p orbitals, which aren't counted, often outweigh it.", "At Mg and Co, a coarser mesh of k-points may change the gradient by up to a quarter, or by 0.04 × 10²¹ V/m² where it is small."]}, "run_times": {"this_property": ["r²SCAN single point with electric field gradients, 2 runs (8 atoms, spin-polarised): 33 s (1,936 k-points) and 43 s (3,920 k-points) on 16 vCPUs (Intel Xeon).", "r²SCAN single point (8 atoms, 2,048 k-points, spin-polarised): 15 s on 16 vCPUs (AMD EPYC).", "Together these used 24 vCPU-minutes."]}}